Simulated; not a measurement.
{"title": "On NiCl₂(10-14), one Ni atom takes 1 py", "sort": "ligand addition", "process": "A model of a step in thermal atomic layer etching. Materials and reagents are varied systematically, so this pair needn't be a known or workable etch.", "surface": "NiCl₂(10-14). The reacting atom is one of the top Ni atoms, chosen for its low coordination. It starts with 5 Cl as neighbours, of which no Cl is terminal.", "notation": "Each energy is that of its equation's right side less the left, so it's negative where energy is released. What isn't in square brackets is a gas. py is pyridine.", "series": [{"series": "On chlorides, heavier halides and chlorinated surfaces, a metal atom takes 1 py", "what_changes": "the surface", "here": "NiCl₂(10-14)"}, {"series": "On the (10-14) face of a dichloride of the CdCl₂ type, a metal atom takes 1 py", "what_changes": "the compound", "here": "NiCl₂"}, {"series": "On NiCl₂(10-14), one Ni atom takes 1 of a neutral base", "what_changes": "the ligand", "here": "py"}, {"series": "On NiCl₂(10-14), one Ni atom takes one py after another", "what_changes": "their number", "here": 1}], "method": {"slab": "The slab was cut from the crystal, at r²SCAN+rVV10's lattice, as a stoichiometric and nonpolar one whose ending the learned potential PET-MAD chose. Both its sides were relaxed in r²SCAN+rVV10 before its lowest atoms were held. Its ions start in high spin, all parallel. The searches for lower electronic states keep that order, and no Hubbard U is used. For this record DFT relaxed all but the 18 held atoms of the slab's 72 (Ni₂₄Cl₄₈), in a periodic cell of 12.48 by 12.48 Å at 112° (1.44 nm²) that is 27.5 Å high.", "dft": "Plane-wave PAW DFT in our DFT code, with a cutoff of 570 eV (around which the plane waves fade out), the Γ point alone, Gaussian smearing of 0.02 eV and a dipole correction. Each gas is one molecule in a box, at the same cutoff. Structures were converged on r²SCAN+rVV10's own forces, to 0.03 eV/Å unless a doubt says otherwise, by our optimiser, in which a learned potential only chooses the next point. Each energy is then a single point with a search for lower electronic states, magnetic ones included. The values in HSE06-D3(BJ), rev-vdW-DF2, RPBE and ωB97M-V are such single points on r²SCAN+rVV10's structures, and not those methods' own minima or saddles. RPBE has no dispersion term, so can put a state that dispersion binds, as it does a large adsorbed molecule, far too high.", "search": "Each changed surface was searched with the potential PET-MAD-S 1.6, learned from r²SCAN without spin, with D3(BJ) added, in 144 to 480 relaxations from random starts, short hot dynamics, ligands placed anew and hops of anions. That potential was shown Mg in place of Ni, and Zn for the reacting atom. The lowest forms were then annealed and ranked again by a second learned potential, for further starts. Only forms in which every ligand is whole and bonded to the reacting atom, and no other metal atom has moved by over 1.6 Å, were counted. Those counts include a deeper search, from new starts and with more moves of anions, for the surface without its Ni atom and 2 Cl. The vacancy was also searched without the limit on moves, which gained 0.1 eV at most. Molecules' shapes and spins were searched with the learned potential OrbMol-v2. DFT relaxed the lowest one or few of each, and its own lowest is given. A lower form may exist.", "crystal": "The bulk crystal is NiCl₂ in the space group R-3m, relaxed in r²SCAN+rVV10, with a 7×7×7 mesh of k-points. It starts as a ferromagnet, and its largest moment in μB ends at 1.7 in HSE06-D3(BJ), 1.5 in RPBE, 1.4 in rev-vdW-DF2, 1.6 in r²SCAN+rVV10 and 1.7 in ωB97M-V."}, "known_errors": ["This sort of step hasn't been checked against measurements on surfaces.", "A search with twice the effort and another seed led DFT to a form of one of the changed surfaces over 0.1 eV lower in 11 of 46 repeated cases (by up to 1.33 eV). Those repeats were made without any deeper search. On halides, slabs with 1.5 to 2.1 times the atoms changed 12 cases' energies by 0.076 eV on average (2.1% of their mean size), and by at most 0.22. VASP, on the same structures and where it found the same total moments, changed 26 cases' energies by 0.035 eV on average (1.3% of their mean size), and by at most 0.18. A finer k-mesh changed 24 cases' energies by 0.007 eV on average (0.2% of their mean size), and by at most 0.08.", "With two or more ligands on the atom, one search alone can miss a far lower form. ", "Molecules and crystals passed our check of the changes between like cases, against measured or tabulated enthalpies, which include the vibrations that these energies lack. r²SCAN+rVV10's mean errors, with their shares of the enthalpies' mean size, were 0.17 eV (5%) for 19 sublimations of halides, 0.10 eV (9%) for 13 gaseous dimers and adducts, 0.31 eV (33%) for 9 gas reactions that each exchange two to four F for Cl (half of it from InF₃ alone) and 0.33 eV (35%) for 4 reactions that form gaseous acetylacetonates. In the first two groups its values mostly lie above the enthalpies. On r²SCAN+rVV10's structures the four shares were 4, 8, 50 and 52% in HSE06-D3(BJ); 11, 10, 39 and 46% in rev-vdW-DF2; 43, 42, 41 and 53% in RPBE; 4, 5, 35 and 24% in ωB97M-V.", "Energies are electronic ones, extrapolated to no smearing, with no zero-point, thermal or entropy terms and no spin–orbit coupling. They hold for this slab and coverage, and the slab's size wasn't varied for this case.", "These are differences between minima. No barrier was calculated, nor any decomposition of the ligands, and each gas is the one written molecule, though some would condense or form larger ones."], "values": [{"quantity": "energy to take up the last ligand", "definition": "[the starting surface] + pyridine → [the surface with 1 py on its Ni atom]", "eV": {"r²SCAN+rVV10": -1.44, "HSE06-D3(BJ)": -1.35, "rev-vdW-DF2": -1.3, "RPBE": -0.61, "ωB97M-V": -1.42}, "agreement": "The 4 methods with dispersion agree on the sign, and span 0.14 eV, or 10% of r²SCAN+rVV10's value. RPBE, without dispersion, has the same sign as r²SCAN+rVV10."}, {"quantity": "energy for the atom to leave with its ligands", "definition": "[the surface with 1 py on its Ni atom] → [the surface without its Ni atom and 2 Cl] + NiCl₂(py)", "eV": {"r²SCAN+rVV10": 3.38, "HSE06-D3(BJ)": 3.21, "rev-vdW-DF2": 2.86, "RPBE": 1.13, "ωB97M-V": 3.43}, "agreement": "The 4 methods with dispersion agree on the sign, and span 0.57 eV, or 17% of r²SCAN+rVV10's value. RPBE, without dispersion, has the same sign as r²SCAN+rVV10."}, {"quantity": "energy for the atom to leave as its plain halide", "definition": "[the starting surface] → [the surface without its Ni atom and 2 Cl] + NiCl₂", "eV": {"r²SCAN+rVV10": 3.42, "HSE06-D3(BJ)": 3.31, "rev-vdW-DF2": 2.75, "RPBE": 1.39, "ωB97M-V": 3.47}, "agreement": "The 4 methods with dispersion agree on the sign, and span 0.72 eV, or 21% of r²SCAN+rVV10's value. RPBE, without dispersion, has the same sign as r²SCAN+rVV10."}, {"quantity": "energy of the whole removal from this site", "definition": "[the starting surface] + pyridine → [the surface without its Ni atom and 2 Cl] + NiCl₂(py)", "eV": {"r²SCAN+rVV10": 1.95, "HSE06-D3(BJ)": 1.86, "rev-vdW-DF2": 1.56, "RPBE": 0.52, "ωB97M-V": 2.01}, "agreement": "The 4 methods with dispersion agree on the sign, and span 0.45 eV, or 23% of r²SCAN+rVV10's value. RPBE, without dispersion, has the same sign as r²SCAN+rVV10."}, {"quantity": "energy of the whole removal from the bulk crystal", "definition": "[one Ni atom's share of the bulk crystal] + pyridine → NiCl₂(py)", "eV": {"r²SCAN+rVV10": 1.14, "HSE06-D3(BJ)": 1.12, "rev-vdW-DF2": 0.84, "RPBE": 0.01, "ωB97M-V": 1.17}, "agreement": "The 4 methods with dispersion agree on the sign, and span 0.33 eV, or 29% of r²SCAN+rVV10's value."}], "states": {"about": "All of these are r²SCAN+rVV10's, unless a key names another method. An atom's number is its place in the cell, and a bonded neighbour is any atom within about 1.3 times the sum of the covalent radii. Atoms' moments are Hirshfeld's. A slab's gap and edges are those of the whole thin slab at its k-points, surface states and underside included, so they aren't the material's own. Where a molecule has no bound empty level, its LUMO is a state of its box. The dipole is the whole cell's, and is positive where its positive end is on top. Numbers differ from state to state. Positions are those of the reacting atom, its ligands and their bonded neighbours, or of the atoms around a vacancy, with the vacuum along +z.", "each": [{"state": "the starting surface", "formula": "Ni₂₄Cl₄₈", "bonded_neighbours_Å": {"Ni23": "Cl61 2.30, Cl66 2.30, Cl48 2.32, Cl58 2.41, Cl57 2.41"}, "bonds_that_tie_it_to_the_surface_Å": {"Ni23": [2.3, 2.3, 2.32, 2.41, 2.41]}, "bader_charges_e": {"Ni23": 1.11}, "moments_muB": {"cell": 48.0, "Ni23": 1.62, "sizes on the other Ni": "1.59 to 1.62"}, "gap_eV": {"r²SCAN+rVV10": 1.77, "HSE06-D3(BJ)": 3.66}, "band_edges_from_the_vacuum_eV": {"r²SCAN+rVV10": {"highest_filled": -6.74, "lowest_empty": -4.97}, "HSE06-D3(BJ)": {"highest_filled": -7.54, "lowest_empty": -3.88}}, "dipole_e_Å": 0.0, "positions_Å": "Ni23 9.66 1.98 13.49; Cl48 9.74 2.10 11.17; Cl57 9.17 4.34 13.56; Cl58 12.03 2.41 13.56; Cl61 10.26 -0.20 13.86; Cl66 7.41 1.73 13.87"}, {"state": "the surface with 1 py on its Ni atom", "formula": "Ni₂₄C₅H₅NCl₄₈", "other_starts_relaxed_by_dft_lie_higher_by_eV": [0.0], "bonded_neighbours_Å": {"Ni23": "N73 2.03, Cl66 2.37, Cl61 2.37, Cl58 2.45, Cl57 2.46, Cl48 2.47"}, "bonds_that_tie_it_to_the_surface_Å": {"Ni23": [2.37, 2.37, 2.45, 2.46, 2.47]}, "ligands'_bonds_to_metal_atoms_Å": ["py: N73–Ni23 2.03"], "rise_from_its_starting_place_Å": 0.27, "bader_charges_e": {"Ni23": 1.14, "N73": -1.3, "sum over the ligands": 0.13}, "moments_muB": {"cell": 48.0, "Ni23": 1.6, "sizes on the other Ni": "1.59 to 1.62"}, "gap_eV": {"r²SCAN+rVV10": 1.67, "HSE06-D3(BJ)": 3.55}, "band_edges_from_the_vacuum_eV": {"r²SCAN+rVV10": {"highest_filled": -5.55, "lowest_empty": -3.88}, "HSE06-D3(BJ)": {"highest_filled": -6.36, "lowest_empty": -2.8}}, "dipole_e_Å": 0.96, "positions_Å": "Ni23 9.71 2.06 13.76; Cl48 9.75 2.11 11.28; Cl57 9.14 4.44 13.55; Cl58 12.13 2.42 13.55; Cl61 10.30 -0.24 13.82; Cl66 7.37 1.75 13.82; N73 9.85 2.26 15.77; C74 10.53 3.27 16.33; C75 10.64 3.42 17.70; C76 10.03 2.49 18.52; C77 9.32 1.45 17.95; C78 9.25 1.36 16.57; H79 11.00 3.97 15.64; H80 11.21 4.25 18.10; H81 10.10 2.58 19.60; H82 8.82 0.70 18.55; H83 8.72 0.56 16.07"}, {"state": "pyridine", "formula": "C₅H₅N", "bader_charges_e": {"N1": -1.24}}, {"state": "the surface without its Ni atom and 2 Cl", "formula": "Ni₂₃Cl₄₆", "other_starts_relaxed_by_dft_lie_higher_by_eV": [0.0, 1.11], "bonded_neighbours_Å": {"Cl47": "Ni19 2.32, Ni16 2.32", "Cl57": "Ni23 2.20, Ni19 2.41", "Cl56": "Ni22 2.20, Ni16 2.41", "Ni23": "Cl57 2.20, Cl59 2.24, Cl60 2.29, Cl58 2.30", "Ni22": "Cl56 2.20, Cl63 2.24, Cl54 2.29, Cl45 2.29", "Cl59": "Ni23 2.24, Ni17 2.34", "Ni21": "Cl52 2.36, Cl53 2.37, Cl55 2.38, Cl58 2.40, Cl33 2.40, Cl60 2.44", "Ni17": "Cl61 2.29, Cl33 2.32, Cl59 2.34, Cl48 2.39, Cl60 2.41"}, "moments_muB": {"cell": 46.0, "sizes on the other Ni": "1.59 to 1.64"}, "gap_eV": {"r²SCAN+rVV10": 1.41, "HSE06-D3(BJ)": 3.27}, "dipole_e_Å": 0.2, "positions_Å": "Ni17 15.47 -1.84 13.50; Ni21 15.00 0.59 11.11; Ni22 6.77 4.25 13.47; Ni23 12.85 0.17 13.47; Cl47 9.73 2.09 11.12; Cl56 8.97 4.28 13.61; Cl57 12.05 2.21 13.61; Cl59 13.18 -2.00 13.97"}, {"state": "NiCl₂(py)", "formula": "NiC₅H₅NCl₂", "other_starts_relaxed_by_dft_lie_higher_by_eV": [0.31], "bonded_neighbours_Å": {"Ni1": "N4 1.99, Cl2 2.12, Cl3 2.12"}, "bader_charges_e": {"Ni1": 1.06, "Cl2": -0.61, "Cl3": -0.61, "N4": -1.3}, "moments_muB": {"molecule": 2.0, "Ni1": 1.61, "Cl2": 0.15, "Cl3": 0.15}, "homo_lumo_gap_eV": {"r²SCAN+rVV10": 1.64, "HSE06-D3(BJ)": 3.72}, "positions_Å": "Ni1 8.28 7.97 8.21; Cl2 8.76 8.88 6.36; Cl3 7.94 6.21 9.34; N4 8.02 9.48 9.48; C5 7.68 9.24 10.76; C6 7.49 10.26 11.67; C7 7.65 11.57 11.25; C8 8.00 11.82 9.93; C9 8.18 10.75 9.08; H10 7.56 8.20 11.02; H11 7.21 10.02 12.69; H12 7.51 12.39 11.95; H13 8.14 12.83 9.56; H14 8.45 10.88 8.04"}, {"state": "NiCl₂", "formula": "NiCl₂", "bonded_neighbours_Å": {"Ni1": "Cl3 2.04, Cl2 2.04"}, "bader_charges_e": {"Ni1": 0.99, "Cl3": -0.49}, "moments_muB": {"molecule": 2.0, "Ni1": 1.55, "Cl2": 0.22, "Cl3": 0.22}}]}, "run_times": ["r²SCAN+rVV10 relaxation in our DFT code, with the learned potential PET-MAD choosing the steps, 9 runs (69 to 83 atoms): 149 to 638 s each on 16 vCPUs (AMD EPYC).", "r²SCAN+rVV10 single point in our DFT code, with a search for lower electronic states, 9 runs (69 to 83 atoms): 85 to 208 s each on 16 vCPUs (AMD EPYC).", "search for low forms with the learned potential PET-MAD and D3(BJ), 3 runs (69 to 83 atoms): 716 to 1,383 s each on 16 vCPUs (AMD EPYC, Intel Xeon).", "search for low forms with the learned potential PET-MAD and D3(BJ), 3 runs (69 to 72 atoms): 618 to 865 s each on 32 vCPUs (AMD EPYC, Intel Xeon).", "rev-vdW-DF2 single point in our DFT code, with a search for lower electronic states, 4 runs (69 to 83 atoms): 55 to 119 s each on 16 vCPUs (AMD EPYC).", "RPBE single point in our DFT code, with a search for lower electronic states, 4 runs (69 to 83 atoms): 38 to 64 s each on 16 vCPUs (AMD EPYC).", "HSE06-D3(BJ) single point in our DFT code, with a search for lower electronic states, 4 runs (69 to 83 atoms): 21 to 27 s each on one H200.", "ωB97M-V single point in our DFT code, with a search for lower electronic states, 3 runs (69 to 72 atoms): 49 to 63 s each on one H200.", "anneals by molecular dynamics, and relaxations with a learned potential, and not DFT, 3 runs (69 to 83 atoms): 103 to 202 s each on one shared H100.", "ωB97M-V single point in our DFT code, with a search for lower electronic states (83 atoms): 54 s on one H100.", "search for a molecule's low forms with the learned potential OrbMol-v2, 3 runs (3 to 14 atoms): 17 to 50 s each on 8 vCPUs (AMD EPYC, Intel Xeon).", "r²SCAN+rVV10 relaxation of a molecule in our DFT code, with the learned potential OrbMol-v2 choosing the steps, 4 runs (3 to 14 atoms): 65 to 348 s each on 16 vCPUs (AMD EPYC).", "r²SCAN+rVV10 single point of a molecule in our DFT code, with a search for lower electronic states, 2 runs (3 to 11 atoms): 74 to 88 s each on 8 vCPUs (AMD EPYC).", "rev-vdW-DF2 single point of a molecule in our DFT code, with a search for lower electronic states, 2 runs (3 to 11 atoms): 30 to 54 s each on 8 vCPUs (AMD EPYC).", "RPBE single point of a molecule in our DFT code, with a search for lower electronic states, 2 runs (3 to 11 atoms): 16 to 25 s each on 8 vCPUs (AMD EPYC).", "HSE06-D3(BJ) single point of a molecule in our DFT code, with a search for lower electronic states (11 atoms): 37 s on 8 vCPUs (AMD EPYC).", "ωB97M-V single point of a molecule in our DFT code, with a search for lower electronic states (11 atoms): 92 s on 8 vCPUs (AMD EPYC).", "r²SCAN+rVV10 single point of a molecule in our DFT code, with a search for lower electronic states, 2 runs (14 atoms): 148 to 184 s each on 16 vCPUs (AMD EPYC).", "rev-vdW-DF2 single point of a molecule in our DFT code, with a search for lower electronic states (14 atoms): 108 s on 16 vCPUs (AMD EPYC).", "RPBE single point of a molecule in our DFT code, with a search for lower electronic states (14 atoms): 72 s on 16 vCPUs (AMD EPYC).", "HSE06-D3(BJ) single point of a molecule in our DFT code, with a search for lower electronic states, 2 runs (3 to 14 atoms): 13 to 24 s each on one H200.", "ωB97M-V single point of a molecule in our DFT code, with a search for lower electronic states, 2 runs (3 to 14 atoms): 22 to 41 s each on one H200.", "r²SCAN+rVV10 single point of the bulk crystal in our DFT code, with a search for lower electronic states (3 atoms): 4 s on 16 vCPUs (AMD EPYC).", "rev-vdW-DF2 single point of the bulk crystal in our DFT code, with a search for lower electronic states (3 atoms): 5 s on 16 vCPUs (AMD EPYC).", "RPBE single point of the bulk crystal in our DFT code, with a search for lower electronic states (3 atoms): 4 s on 16 vCPUs (AMD EPYC).", "HSE06-D3(BJ) single point of the bulk crystal in our DFT code, with a search for lower electronic states (3 atoms): 46 s on 16 vCPUs (AMD EPYC).", "ωB97M-V single point of the bulk crystal in our DFT code, with a search for lower electronic states (3 atoms): 14 s on one H200."]}